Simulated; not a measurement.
{"formula": "K2Pb(OH)6", "space_group": "R-3", "property": "spin–orbit splittings at the band edges", "method": {"name": "r²SCAN with spin–orbit coupling", "program": "dft", "known_error": "In our tests on 11 semiconductors with no atom heavier than tellurium, r²SCAN's split-off energies were typically 5% under the measured ones (in Carrier and Wei, arXiv:cond-mat/0403409), while its gaps are usually too narrow, and its spin splittings have had only one test against measurement (Sakano et al., arXiv:1205.3005)."}, "notes": ["The bands, and so the gap, were made self-consistent with spin–orbit coupling, with no atom moved.", "The crystal has an inversion, which with time reversal keeps every level twofold, so no band's spins are split.", "The remaining notes are on the crystal's structure and ground state.", "The gap in r²SCAN is typically 20 to 30% too narrow, by our tests."], "structure": {"cell": {"a": 6.641, "c": 12.839}, "sites": [["K", "6c", 0, 0, 0.2875], ["Pb", "3a", 0, 0, 0], ["O", "18f", 0.0293, 0.4472, 0.762], ["H", "18f", 0.0018, 0.449, 0.1953]], "relaxed_in": "r²SCAN", "starting_structure": "a calculated one from the Materials Project"}, "values": {"r²SCAN_gap_without_the_coupling_eV": 2.81, "r²SCAN_gap_with_the_coupling_eV": 2.82, "valence_top_at": "Γ", "conduction_bottom_at": "Γ", "valence_spin_splitting_meV": 0, "valence_spin_splitting_coefficient_α_eV_Å": 0, "conduction_spin_splitting_meV": 0, "conduction_spin_splitting_coefficient_α_eV_Å": 0}, "ground_state": {"method": "r²SCAN", "program": "dft", "energy_above_hull_meV_per_atom": 0, "magnetic_order": "none"}, "notes_on_the_results": {"notes": ["Without the coupling, neither edge is a threefold level that lies clear of the other bands, so no split-off energy is given."]}, "run_times": {"this_property": ["r²SCAN+SOC single point with band energies (15 atoms, 4×4×4 k-mesh, with a search for the band edges over many further k-points): 6 s on 16 vCPUs (AMD EPYC)."]}}